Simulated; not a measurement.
{"material": "amorphous Ti₀.₇Hf₀.₃O₁.₇₁N₀.₁₉ on 4H-SiC", "family": "amorphous insulators on GaN and silicon carbide", "design": {"channel": "4H-SiC", "host": "Ti", "guest": "Hf", "share": 0.3, "nitrogen": 0.1}, "what": "one periodic stack of amorphous Ti₀.₇Hf₀.₃O₁.₇₁N₀.₁₉ and 4H-SiC(0001), with two interfaces", "formula": "Hf10Ti23C120H24N8O66Si120", "method": "Quenched from the melt with the learned potential PET-MAD, and partly relaxed in r²SCAN with the channel's inner planes held. The barriers use this stack's line-up, HSE06 edges for the channel, and dielectric-dependent PBE0 edges for the vibrating glass. The channel is two mirrored halves, whose backs are capped with hydrogen and face each other across a gap.", "check_against_measurements": {"summary": "Barriers for holes were compared with 18 photoemission values from three groups, mostly of simple oxides on GaN. A change of insulator within one group's values was 0.63 eV off, against 1.03 eV for predicting no change, but among the metal oxides alone it was hardly better than predicting no change. Barriers for electrons failed the same check (1.6 eV off, no better than no change), and oxynitrides, the interface's own dipole and the other properties are unchecked.", "properties": {"barrier for holes": {"bar": "missed, with an error in a change of 0.63 eV, where 0.5 was allowed and predicting no change gives 1.03", "least_change_taken_as_resolved": "0.65 eV"}}, "failed": {"barrier for electrons": "an error in a change of 1.63 eV, against a bar of 0.50 and 1.60 for predicting no change"}}, "known_limit": "Against 12 measured cases on GaN and SiC, ten of this method's conduction edges were within about 0.8 eV, as often high as low. MgO's was about 3 eV too low, and that of an oxide of Al and Ti 1.5 eV too high. So a change in the barrier for electrons between insulators was no better than predicting none.", "caveats": ["By our own rule, a cell is partly crystallised if its cations' strongest Bragg peak is over half a perfect crystal's. Glassy ones have 0.15 to 0.4 of it, and some lie between.", "The hybrid's gaps of these glasses can miss those of real films by about 2 eV either way. Silica's is 9.9 eV against a measured 8.9 (Afanas'ev and Stesmans, 2000), and MgO's barriers on GaN are 2.3 eV for holes and 0.1 for electrons, against a measured 1.2 and 2.8 (Supardan and colleagues, 2019)."], "quench_ps": 13.8, "partly_crystallised": false, "strongest_bragg_peak_of_the_cations": 0.325, "barriers_ev": {"electrons": -0.336, "holes": 1.443}, "r2scan_gap_at_one_k_point_ev": 1.688, "largest_force_left_ev_angstrom": 0.118, "structure_from_learned_potential": {"lattice_angstrom": [[9.228, 5.328, 0.0], [-9.228, 5.328, 0.0], [0.0, 0.0, 43.139]], "sites_fractional": [["Si", 0.0043, 0.5021, 0.6358], ["Si", 0.1636, 0.8329, 0.636], ["Si", 0.0006, 0.0029, 0.6353], ["Si", 0.1674, 0.3345, 0.6351], ["Si", 0.3343, 0.6668, 0.6346], ["Si", 0.3356, 0.1714, 0.6367], ["Si", 0.4993, 0.5006, 0.6364], ["Si", 0.6682, 0.8371, 0.6349], ["Si", 0.5084, 0.01, 0.6334], ["Si", 0.6666, 0.336, 0.636], ["Si", 0.8325, 0.6721, 0.6353], ["Si", 0.8372, 0.1739, 0.6365], ["C", 0.1684, 0.6693, 0.621], ["C", 0.3341, 0.0027, 0.6224], ["C", 0.1683, 0.1685, 0.6212], ["C", 0.3339, 0.5005, 0.6208], ["C", 0.4999, 0.8365, 0.6205], ["C", 0.5006, 0.3358, 0.621], ["C", 0.6645, 0.6675, 0.6208], ["C", 0.8352, 0.0049, 0.6213], ["C", 0.6728, 0.1744, 0.6197], ["C", 0.8358, 0.504, 0.6225], ["C", 0.0003, 0.8366, 0.6204], ["C", 0.0029, 0.3361, 0.6205], ["Si", 0.1668, 0.667, 0.5771], ["Si", 0.3331, 0.0006, 0.5775], ["Si", 0.167, 0.167, 0.5772], ["Si", 0.3334, 0.4998, 0.577], ["Si", 0.4998, 0.8337, 0.5768], ["Si", 0.4999, 0.3337, 0.5772], ["Si", 0.6659, 0.6663, 0.5771], ["Si", 0.8337, 0.0011, 0.5773], ["Si", 0.6682, 0.1683, 0.5766], ["Si", 0.8337, 0.5005, 0.5777], ["Si", 0.9999, 0.8339, 0.5769], ["Si", 0.0003, 0.3335, 0.577], ["C", 0.1667, 0.5, 0.5624], ["C", 0.3333, 0.8333, 0.5624], ["C", 0.1667, 1.0, 0.5624], ["C", 0.3333, 0.3333, 0.5624], ["C", 0.5, 0.6667, 0.5624], ["C", 0.5, 0.1667, 0.5624], ["C", 0.6667, 0.5, 0.5624], ["C", 0.8333, 0.8333, 0.5624], ["C", 0.6667, 1.0, 0.5624], ["C", 0.8333, 0.3333, 0.5624], ["C", 0.0, 0.6667, 0.5624], ["C", 0.0, 0.1667, 0.5624], ["Si", 0.1667, 0.5, 0.5185], ["Si", 0.3333, 0.8333, 0.5185], ["Si", 0.1667, 1.0, 0.5185], ["Si", 0.3333, 0.3333, 0.5185], ["Si", 0.5, 0.6667, 0.5185], ["Si", 0.5, 0.1667, 0.5185], ["Si", 0.6667, 0.5, 0.5185], ["Si", 0.8333, 0.8333, 0.5185], ["Si", 0.6667, 1.0, 0.5185], ["Si", 0.8333, 0.3333, 0.5185], ["Si", 0.0, 0.6667, 0.5185], ["Si", 0.0, 0.1667, 0.5185], ["C", 0.1667, 0.6667, 0.5039], ["C", 0.3333, 0.0, 0.5039], ["C", 0.1667, 0.1667, 0.5039], ["C", 0.3333, 0.5, 0.5039], ["C", 0.5, 0.8333, 0.5039], ["C", 0.5, 0.3333, 0.5039], ["C", 0.6667, 0.6667, 0.5039], ["C", 0.8333, 0.0, 0.5039], ["C", 0.6667, 0.1667, 0.5039], ["C", 0.8333, 0.5, 0.5039], ["C", 0.0, 0.8333, 0.5039], ["C", 0.0, 0.3333, 0.5039], ["Si", 0.1667, 0.6667, 0.4601], ["Si", 0.3333, 0.0, 0.4601], ["Si", 0.1667, 0.1667, 0.4601], ["Si", 0.3333, 0.5, 0.4601], ["Si", 0.5, 0.8333, 0.4601], ["Si", 0.5, 0.3333, 0.4601], ["Si", 0.6667, 0.6667, 0.4601], ["Si", 0.8333, 0.0, 0.4601], ["Si", 0.6667, 0.1667, 0.4601], ["Si", 0.8333, 0.5, 0.4601], ["Si", 0.0, 0.8333, 0.4601], ["Si", 0.0, 0.3333, 0.4601], ["C", 1.0, 0.5, 0.4457], ["C", 0.1667, 0.8333, 0.4457], ["C", 0.0, 0.0, 0.4457], ["C", 0.1667, 0.3333, 0.4457], ["C", 0.3333, 0.6667, 0.4457], ["C", 0.3333, 0.1667, 0.4457], ["C", 0.5, 0.5, 0.4457], ["C", 0.6667, 0.8333, 0.4457], ["C", 0.5, 1.0, 0.4457], ["C", 0.6667, 0.3333, 0.4457], ["C", 0.8333, 0.6667, 0.4457], ["C", 0.8333, 0.1667, 0.4457], ["Si", 1.0, 0.5, 0.4018], ["Si", 0.1667, 0.8333, 0.4018], ["Si", 0.0, 0.0, 0.4018], ["Si", 0.1667, 0.3333, 0.4018], ["Si", 0.3333, 0.6667, 0.4018], ["Si", 0.3333, 0.1667, 0.4018], ["Si", 0.5, 0.5, 0.4018], ["Si", 0.6667, 0.8333, 0.4018], ["Si", 0.5, 1.0, 0.4018], ["Si", 0.6667, 0.3333, 0.4018], ["Si", 0.8333, 0.6667, 0.4018], ["Si", 0.8333, 0.1667, 0.4018], ["C", 0.1667, 0.6667, 0.3872], ["C", 0.3333, 0.0, 0.3872], ["C", 0.1667, 0.1667, 0.3872], ["C", 0.3333, 0.5, 0.3872], ["C", 0.5, 0.8333, 0.3872], ["C", 0.5, 0.3333, 0.3872], ["C", 0.6667, 0.6667, 0.3872], ["C", 0.8333, 0.0, 0.3872], ["C", 0.6667, 0.1667, 0.3872], ["C", 0.8333, 0.5, 0.3872], ["C", 0.0, 0.8333, 0.3872], ["C", 0.0, 0.3333, 0.3872], ["H", 0.1667, 0.6667, 0.3624], ["H", 0.3333, 0.0, 0.3624], ["H", 0.1667, 0.1667, 0.3624], ["H", 0.3333, 0.5, 0.3624], ["H", 0.5, 0.8333, 0.3624], ["H", 0.5, 0.3333, 0.3624], ["H", 0.6667, 0.6667, 0.3624], ["H", 0.8333, 0.0, 0.3624], ["H", 0.6667, 0.1667, 0.3624], ["H", 0.8333, 0.5, 0.3624], ["H", 0.0, 0.8333, 0.3624], ["H", 0.0, 0.3333, 0.3624], ["Si", 0.0012, 0.5079, 0.9982], ["Si", 0.1664, 0.8411, 0.9982], ["Si", 0.9942, 0.0003, 0.0001], ["Si", 0.1654, 0.3382, 0.9997], ["Si", 0.3302, 0.6677, 0.9989], ["Si", 0.3338, 0.1704, 0.9996], ["Si", 0.4981, 0.5023, 0.002], ["Si", 0.6617, 0.8359, 0.0017], ["Si", 0.5027, 0.0085, 0.9989], ["Si", 0.6678, 0.3374, 0.0007], ["Si", 0.8326, 0.671, 0.9999], ["Si", 0.8343, 0.1695, 0.0001], ["C", 0.1663, 0.6734, 0.0134], ["C", 0.3332, 0.0036, 0.0136], ["C", 0.1648, 0.1689, 0.0132], ["C", 0.331, 0.5026, 0.0149], ["C", 0.4951, 0.8368, 0.0138], ["C", 0.4992, 0.3347, 0.0149], ["C", 0.6662, 0.6694, 0.0151], ["C", 0.8313, 0.0021, 0.0154], ["C", 0.6685, 0.1706, 0.0147], ["C", 0.8343, 0.5051, 0.0138], ["C", 0.9998, 0.8369, 0.0142], ["C", 0.0, 0.3398, 0.0139], ["Si", 0.1666, 0.6681, 0.0577], ["Si", 0.3332, 0.0002, 0.0579], ["Si", 0.1663, 0.1671, 0.0579], ["Si", 0.3325, 0.5004, 0.0585], ["Si", 0.4986, 0.834, 0.058], ["Si", 0.4996, 0.333, 0.0586], ["Si", 0.667, 0.6671, 0.0587], ["Si", 0.8332, 0.0005, 0.0587], ["Si", 0.667, 0.167, 0.0583], ["Si", 0.834, 0.5009, 0.058], ["Si", 0.0002, 0.8339, 0.0582], ["Si", 0.0001, 0.3349, 0.058], ["C", 0.1667, 0.5, 0.0728], ["C", 0.3333, 0.8333, 0.0728], ["C", 0.1667, 1.0, 0.0728], ["C", 0.3333, 0.3333, 0.0728], ["C", 0.5, 0.6667, 0.0728], ["C", 0.5, 0.1667, 0.0728], ["C", 0.6667, 0.5, 0.0728], ["C", 0.8333, 0.8333, 0.0728], ["C", 0.6667, 1.0, 0.0728], ["C", 0.8333, 0.3333, 0.0728], ["C", 0.0, 0.6667, 0.0728], ["C", 0.0, 0.1667, 0.0728], ["Si", 0.1667, 0.5, 0.1167], ["Si", 0.3333, 0.8333, 0.1167], ["Si", 0.1667, 1.0, 0.1167], ["Si", 0.3333, 0.3333, 0.1167], ["Si", 0.5, 0.6667, 0.1167], ["Si", 0.5, 0.1667, 0.1167], ["Si", 0.6667, 0.5, 0.1167], ["Si", 0.8333, 0.8333, 0.1167], ["Si", 0.6667, 1.0, 0.1167], ["Si", 0.8333, 0.3333, 0.1167], ["Si", 0.0, 0.6667, 0.1167], ["Si", 0.0, 0.1667, 0.1167], ["C", 0.1667, 0.6667, 0.1314], ["C", 0.3333, 0.0, 0.1314], ["C", 0.1667, 0.1667, 0.1314], ["C", 0.3333, 0.5, 0.1314], ["C", 0.5, 0.8333, 0.1314], ["C", 0.5, 0.3333, 0.1314], ["C", 0.6667, 0.6667, 0.1314], ["C", 0.8333, 0.0, 0.1314], ["C", 0.6667, 0.1667, 0.1314], ["C", 0.8333, 0.5, 0.1314], ["C", 0.0, 0.8333, 0.1314], ["C", 0.0, 0.3333, 0.1314], ["Si", 0.1667, 0.6667, 0.1751], ["Si", 0.3333, 0.0, 0.1751], ["Si", 0.1667, 0.1667, 0.1751], ["Si", 0.3333, 0.5, 0.1751], ["Si", 0.5, 0.8333, 0.1751], ["Si", 0.5, 0.3333, 0.1751], ["Si", 0.6667, 0.6667, 0.1751], ["Si", 0.8333, 0.0, 0.1751], ["Si", 0.6667, 0.1667, 0.1751], ["Si", 0.8333, 0.5, 0.1751], ["Si", 0.0, 0.8333, 0.1751], ["Si", 0.0, 0.3333, 0.1751], ["C", 1.0, 0.5, 0.1896], ["C", 0.1667, 0.8333, 0.1896], ["C", 0.0, 0.0, 0.1896], ["C", 0.1667, 0.3333, 0.1896], ["C", 0.3333, 0.6667, 0.1896], ["C", 0.3333, 0.1667, 0.1896], ["C", 0.5, 0.5, 0.1896], ["C", 0.6667, 0.8333, 0.1896], ["C", 0.5, 1.0, 0.1896], ["C", 0.6667, 0.3333, 0.1896], ["C", 0.8333, 0.6667, 0.1896], ["C", 0.8333, 0.1667, 0.1896], ["Si", 1.0, 0.5, 0.2335], ["Si", 0.1667, 0.8333, 0.2335], ["Si", 0.0, 0.0, 0.2335], ["Si", 0.1667, 0.3333, 0.2335], ["Si", 0.3333, 0.6667, 0.2335], ["Si", 0.3333, 0.1667, 0.2335], ["Si", 0.5, 0.5, 0.2335], ["Si", 0.6667, 0.8333, 0.2335], ["Si", 0.5, 1.0, 0.2335], ["Si", 0.6667, 0.3333, 0.2335], ["Si", 0.8333, 0.6667, 0.2335], ["Si", 0.8333, 0.1667, 0.2335], ["C", 0.1667, 0.6667, 0.2481], ["C", 0.3333, 0.0, 0.2481], ["C", 0.1667, 0.1667, 0.2481], ["C", 0.3333, 0.5, 0.2481], ["C", 0.5, 0.8333, 0.2481], ["C", 0.5, 0.3333, 0.2481], ["C", 0.6667, 0.6667, 0.2481], ["C", 0.8333, 0.0, 0.2481], ["C", 0.6667, 0.1667, 0.2481], ["C", 0.8333, 0.5, 0.2481], ["C", 0.0, 0.8333, 0.2481], ["C", 0.0, 0.3333, 0.2481], ["H", 0.1667, 0.6667, 0.2729], ["H", 0.3333, 0.0, 0.2729], ["H", 0.1667, 0.1667, 0.2729], ["H", 0.3333, 0.5, 0.2729], ["H", 0.5, 0.8333, 0.2729], ["H", 0.5, 0.3333, 0.2729], ["H", 0.6667, 0.6667, 0.2729], ["H", 0.8333, 0.0, 0.2729], ["H", 0.6667, 0.1667, 0.2729], ["H", 0.8333, 0.5, 0.2729], ["H", 0.0, 0.8333, 0.2729], ["H", 0.0, 0.3333, 0.2729], ["Ti", 0.1847, 0.8202, 0.8593], ["O", 0.8269, 0.694, 0.6726], ["O", 0.3867, 0.888, 0.8657], ["O", 0.1396, 0.8172, 0.6734], ["O", 0.6114, 0.6544, 0.9097], ["Hf", 0.6594, 0.8538, 0.7566], ["O", 0.8596, 0.9959, 0.9057], ["O", 0.8423, 0.6859, 0.9614], ["O", 0.9843, 0.5403, 0.7785], ["Ti", 0.1681, 0.1675, 0.703], ["O", 0.305, 0.322, 0.8469], ["O", 0.2482, 0.7635, 0.8175], ["O", 0.0106, 0.6727, 0.8463], ["O", 0.4042, 0.0914, 0.9064], ["Ti", 0.8596, 0.5222, 0.7485], ["O", 0.6547, 0.8322, 0.9645], ["O", 0.1979, 0.7795, 0.7568], ["O", 0.4534, 0.6513, 0.8454], ["O", 0.6887, 0.1831, 0.7853], ["O", 0.3611, 0.9006, 0.7142], ["O", 0.8464, 0.3133, 0.8468], ["O", 0.4133, 0.355, 0.7861], ["N", 0.6456, 0.3238, 0.6756], ["Ti", 0.9196, 0.8303, 0.7023], ["O", 0.5525, 0.3907, 0.9081], ["O", 0.848, 0.1654, 0.9626], ["O", 0.6347, 0.017, 0.8417], ["O", 0.0493, 0.1993, 0.7283], ["Ti", 0.5815, 0.5086, 0.77], ["Hf", 0.9838, 0.9515, 0.8748], ["Ti", 0.1961, 0.8678, 0.7892], ["Ti", 0.1866, 0.5261, 0.9305], ["O", 0.5154, 0.0383, 0.9612], ["Ti", 0.8582, 0.3433, 0.8878], ["O", 0.1513, 0.6442, 0.9066], ["Ti", 0.5159, 0.3319, 0.7035], ["O", 0.4903, 0.4976, 0.9647], ["O", 0.4861, 0.6855, 0.7257], ["Hf", 0.3361, 0.1947, 0.8186], ["N", 0.332, 0.3375, 0.7247], ["Hf", 0.7828, 0.8185, 0.9339], ["O", 0.5416, 0.0295, 0.6709], ["Hf", 0.5052, 0.8495, 0.6965], ["O", 0.4945, 0.1904, 0.8443], ["O", 0.0061, 0.0064, 0.6738], ["Hf", 0.8253, 0.1656, 0.816], ["O", 0.1666, 0.3305, 0.6742], ["Hf", 0.9969, 0.1733, 0.9336], ["N", 0.8614, 0.8257, 0.8377], ["Ti", 0.5403, 0.0688, 0.7612], ["Ti", 0.1111, 0.5044, 0.803], ["O", 0.1491, 0.1372, 0.791], ["N", 0.6382, 0.0109, 0.7296], ["O", 0.8475, 0.4987, 0.9038], ["O", 0.5358, 0.1975, 0.7292], ["Hf", 0.1948, 0.3201, 0.7647], ["Ti", 0.9626, 0.9756, 0.807], ["O", 0.6668, 0.3367, 0.963], ["Ti", 0.3009, 0.4813, 0.8595], ["O", 0.0138, 0.5306, 0.96], ["O", 0.7523, 0.5372, 0.786], ["Hf", 0.0059, 0.6862, 0.9276], ["Ti", 0.2387, 0.037, 0.928], ["O", 0.2658, 0.5191, 0.7851], ["O", 0.333, 0.1831, 0.6751], ["O", 0.5971, 0.6737, 0.782], ["O", 0.0126, 0.3066, 0.7916], ["O", 0.3363, 0.1648, 0.961], ["N", 0.6811, 0.1892, 0.9017], ["Ti", 0.7168, 0.562, 0.8889], ["O", 0.6631, 0.8432, 0.6721], ["N", 0.3026, 0.4825, 0.9043], ["O", 0.0056, 0.3381, 0.9093], ["N", 0.8797, 0.7525, 0.901], ["O", 0.5134, 0.8885, 0.783], ["O", 0.9599, 0.6869, 0.725], ["O", 0.181, 0.4742, 0.725], ["O", 0.8176, 0.9922, 0.7877], ["Ti", 0.6879, 0.1877, 0.7001], ["O", 0.4845, 0.487, 0.6747], ["Ti", 0.3489, 0.5119, 0.7048], ["O", 0.6504, 0.4849, 0.7318], ["O", 0.7088, 0.5375, 0.8488], ["Ti", 0.5667, 0.1939, 0.9344], ["O", 0.9652, 0.094, 0.8409], ["O", 0.1417, 0.1176, 0.9092], ["O", 0.9783, 0.9933, 0.9615], ["O", 0.1565, 0.3367, 0.9611], ["Hf", 0.4632, 0.8227, 0.8273], ["Ti", 0.536, 0.0882, 0.8693], ["O", 0.0016, 0.8269, 0.7906], ["O", 0.1276, 0.9813, 0.7212], ["O", 0.0234, 0.497, 0.6735], ["Ti", 0.1774, 0.8376, 0.7162], ["O", 0.3652, 0.0484, 0.7859], ["O", 0.3447, 0.6603, 0.673], ["O", 0.8523, 0.3598, 0.7254], ["O", 0.1462, 0.4891, 0.8446], ["N", 0.847, 0.2018, 0.6764], ["O", 0.1406, 0.8773, 0.8979], ["Ti", 0.4616, 0.4825, 0.9238], ["O", 0.8081, 0.8419, 0.7298], ["Ti", 0.8634, 0.6677, 0.8224], ["Ti", 0.0021, 0.3574, 0.7011], ["O", 0.3136, 0.646, 0.9612], ["O", 0.1777, 0.9765, 0.8406], ["O", 0.1579, 0.855, 0.959]]}, "structure_after_r2scan": {"lattice_angstrom": [[9.228, 5.328, 0.0], [-9.228, 5.328, 0.0], [0.0, 0.0, 43.139]], "sites_fractional": [["Si", 0.004, 0.4988, 0.6356], ["Si", 0.1637, 0.8289, 0.6359], ["Si", 0.0006, 0.9985, 0.6353], ["Si", 0.1671, 0.3304, 0.6351], ["Si", 0.3337, 0.663, 0.6347], ["Si", 0.3355, 0.1672, 0.6366], ["Si", 0.4991, 0.4971, 0.6364], ["Si", 0.668, 0.8331, 0.6348], ["Si", 0.5081, 0.005, 0.6337], ["Si", 0.6656, 0.3313, 0.6363], ["Si", 0.8325, 0.6682, 0.6351], ["Si", 0.8368, 0.1697, 0.6363], ["C", 0.1682, 0.6659, 0.621], ["C", 0.3343, 0.999, 0.6226], ["C", 0.1681, 0.1649, 0.6213], ["C", 0.3334, 0.4972, 0.6209], ["C", 0.4998, 0.8327, 0.6204], ["C", 0.5003, 0.3325, 0.6211], ["C", 0.6647, 0.6643, 0.6209], ["C", 0.8353, 0.0012, 0.6214], ["C", 0.6717, 0.1702, 0.6198], ["C", 0.8351, 0.5001, 0.6226], ["C", 0.0005, 0.833, 0.6205], ["C", 0.0028, 0.333, 0.6205], ["Si", 0.1669, 0.6665, 0.5771], ["Si", 0.3332, 0.9999, 0.5776], ["Si", 0.1669, 0.1663, 0.5772], ["Si", 0.3333, 0.4992, 0.577], ["Si", 0.4996, 0.833, 0.5768], ["Si", 0.4999, 0.3331, 0.5773], ["Si", 0.6658, 0.6657, 0.5771], ["Si", 0.8338, 0.0006, 0.5773], ["Si", 0.668, 0.1677, 0.5767], ["Si", 0.8334, 0.4997, 0.5776], ["Si", 1.0, 0.8333, 0.5769], ["Si", 0.0003, 0.333, 0.577], ["C", 0.1667, 0.5, 0.5624], ["C", 0.3333, 0.8333, 0.5624], ["C", 0.1667, 1.0, 0.5624], ["C", 0.3333, 0.3333, 0.5624], ["C", 0.5, 0.6667, 0.5624], ["C", 0.5, 0.1667, 0.5624], ["C", 0.6667, 0.5, 0.5624], ["C", 0.8333, 0.8333, 0.5624], ["C", 0.6667, 1.0, 0.5624], ["C", 0.8333, 0.3333, 0.5624], ["C", 0.0, 0.6667, 0.5624], ["C", 0.0, 0.1667, 0.5624], ["Si", 0.1667, 0.5, 0.5185], ["Si", 0.3333, 0.8333, 0.5185], ["Si", 0.1667, 1.0, 0.5185], ["Si", 0.3333, 0.3333, 0.5185], ["Si", 0.5, 0.6667, 0.5185], ["Si", 0.5, 0.1667, 0.5185], ["Si", 0.6667, 0.5, 0.5185], ["Si", 0.8333, 0.8333, 0.5185], ["Si", 0.6667, 1.0, 0.5185], ["Si", 0.8333, 0.3333, 0.5185], ["Si", 0.0, 0.6667, 0.5185], ["Si", 0.0, 0.1667, 0.5185], ["C", 0.1667, 0.6667, 0.5039], ["C", 0.3333, 0.0, 0.5039], ["C", 0.1667, 0.1667, 0.5039], ["C", 0.3333, 0.5, 0.5039], ["C", 0.5, 0.8333, 0.5039], ["C", 0.5, 0.3333, 0.5039], ["C", 0.6667, 0.6667, 0.5039], ["C", 0.8333, 0.0, 0.5039], ["C", 0.6667, 0.1667, 0.5039], ["C", 0.8333, 0.5, 0.5039], ["C", 0.0, 0.8333, 0.5039], ["C", 0.0, 0.3333, 0.5039], ["Si", 0.1667, 0.6667, 0.4601], ["Si", 0.3333, 0.0, 0.4601], ["Si", 0.1667, 0.1667, 0.4601], ["Si", 0.3333, 0.5, 0.4601], ["Si", 0.5, 0.8333, 0.4601], ["Si", 0.5, 0.3333, 0.4601], ["Si", 0.6667, 0.6667, 0.4601], ["Si", 0.8333, 0.0, 0.4601], ["Si", 0.6667, 0.1667, 0.4601], ["Si", 0.8333, 0.5, 0.4601], ["Si", 0.0, 0.8333, 0.4601], ["Si", 0.0, 0.3333, 0.4601], ["C", 1.0, 0.5, 0.4457], ["C", 0.1667, 0.8333, 0.4457], ["C", 0.0, 0.0, 0.4457], ["C", 0.1667, 0.3333, 0.4457], ["C", 0.3333, 0.6667, 0.4457], ["C", 0.3333, 0.1667, 0.4457], ["C", 0.5, 0.5, 0.4457], ["C", 0.6667, 0.8333, 0.4457], ["C", 0.5, 1.0, 0.4457], ["C", 0.6667, 0.3333, 0.4457], ["C", 0.8333, 0.6667, 0.4457], ["C", 0.8333, 0.1667, 0.4457], ["Si", 1.0, 0.5, 0.4018], ["Si", 0.1667, 0.8333, 0.4018], ["Si", 0.0, 0.0, 0.4018], ["Si", 0.1667, 0.3333, 0.4018], ["Si", 0.3333, 0.6667, 0.4018], ["Si", 0.3333, 0.1667, 0.4018], ["Si", 0.5, 0.5, 0.4018], ["Si", 0.6667, 0.8333, 0.4018], ["Si", 0.5, 1.0, 0.4018], ["Si", 0.6667, 0.3333, 0.4018], ["Si", 0.8333, 0.6667, 0.4018], ["Si", 0.8333, 0.1667, 0.4018], ["C", 0.1667, 0.6667, 0.3872], ["C", 0.3333, 0.0, 0.3872], ["C", 0.1667, 0.1667, 0.3872], ["C", 0.3333, 0.5, 0.3872], ["C", 0.5, 0.8333, 0.3872], ["C", 0.5, 0.3333, 0.3872], ["C", 0.6667, 0.6667, 0.3872], ["C", 0.8333, 0.0, 0.3872], ["C", 0.6667, 0.1667, 0.3872], ["C", 0.8333, 0.5, 0.3872], ["C", 0.0, 0.8333, 0.3872], ["C", 0.0, 0.3333, 0.3872], ["H", 0.1667, 0.6667, 0.3624], ["H", 0.3333, 0.0, 0.3624], ["H", 0.1667, 0.1667, 0.3624], ["H", 0.3333, 0.5, 0.3624], ["H", 0.5, 0.8333, 0.3624], ["H", 0.5, 0.3333, 0.3624], ["H", 0.6667, 0.6667, 0.3624], ["H", 0.8333, 0.0, 0.3624], ["H", 0.6667, 0.1667, 0.3624], ["H", 0.8333, 0.5, 0.3624], ["H", 0.0, 0.8333, 0.3624], ["H", 0.0, 0.3333, 0.3624], ["Si", 0.0004, 0.5028, 0.9984], ["Si", 0.1659, 0.8365, 0.9986], ["Si", 0.993, 0.9953, 0.0004], ["Si", 0.1647, 0.3335, 0.9996], ["Si", 0.3297, 0.6632, 0.9987], ["Si", 0.3331, 0.1662, 0.9995], ["Si", 0.498, 0.4984, 0.002], ["Si", 0.6612, 0.8319, 0.0013], ["Si", 0.5022, 0.0042, 0.9991], ["Si", 0.6669, 0.3332, 0.0005], ["Si", 0.8323, 0.6667, 0.0002], ["Si", 0.8336, 0.1653, 0.0001], ["C", 0.1661, 0.6693, 0.0133], ["C", 0.3328, 0.0001, 0.0136], ["C", 0.1642, 0.1651, 0.0131], ["C", 0.3308, 0.4988, 0.0148], ["C", 0.4948, 0.833, 0.0136], ["C", 0.4987, 0.3313, 0.0148], ["C", 0.6658, 0.666, 0.015], ["C", 0.8301, 0.9982, 0.0154], ["C", 0.6681, 0.1672, 0.0147], ["C", 0.8335, 0.5008, 0.0138], ["C", 0.9994, 0.833, 0.0144], ["C", 0.9996, 0.3356, 0.0139], ["Si", 0.1667, 0.6674, 0.0576], ["Si", 0.3331, 0.9996, 0.0579], ["Si", 0.1662, 0.1664, 0.0579], ["Si", 0.3323, 0.4997, 0.0584], ["Si", 0.4984, 0.8333, 0.0579], ["Si", 0.4995, 0.3323, 0.0585], ["Si", 0.6669, 0.6665, 0.0586], ["Si", 0.8327, 0.9997, 0.0586], ["Si", 0.667, 0.1665, 0.0582], ["Si", 0.8336, 0.5, 0.058], ["Si", 0.0, 0.8331, 0.0582], ["Si", 0.9999, 0.3341, 0.0579], ["C", 0.1667, 0.5, 0.0728], ["C", 0.3333, 0.8333, 0.0728], ["C", 0.1667, 1.0, 0.0728], ["C", 0.3333, 0.3333, 0.0728], ["C", 0.5, 0.6667, 0.0728], ["C", 0.5, 0.1667, 0.0728], ["C", 0.6667, 0.5, 0.0728], ["C", 0.8333, 0.8333, 0.0728], ["C", 0.6667, 1.0, 0.0728], ["C", 0.8333, 0.3333, 0.0728], ["C", 0.0, 0.6667, 0.0728], ["C", 0.0, 0.1667, 0.0728], ["Si", 0.1667, 0.5, 0.1167], ["Si", 0.3333, 0.8333, 0.1167], ["Si", 0.1667, 1.0, 0.1167], ["Si", 0.3333, 0.3333, 0.1167], ["Si", 0.5, 0.6667, 0.1167], ["Si", 0.5, 0.1667, 0.1167], ["Si", 0.6667, 0.5, 0.1167], ["Si", 0.8333, 0.8333, 0.1167], ["Si", 0.6667, 1.0, 0.1167], ["Si", 0.8333, 0.3333, 0.1167], ["Si", 0.0, 0.6667, 0.1167], ["Si", 0.0, 0.1667, 0.1167], ["C", 0.1667, 0.6667, 0.1314], ["C", 0.3333, 0.0, 0.1314], ["C", 0.1667, 0.1667, 0.1314], ["C", 0.3333, 0.5, 0.1314], ["C", 0.5, 0.8333, 0.1314], ["C", 0.5, 0.3333, 0.1314], ["C", 0.6667, 0.6667, 0.1314], ["C", 0.8333, 0.0, 0.1314], ["C", 0.6667, 0.1667, 0.1314], ["C", 0.8333, 0.5, 0.1314], ["C", 0.0, 0.8333, 0.1314], ["C", 0.0, 0.3333, 0.1314], ["Si", 0.1667, 0.6667, 0.1751], ["Si", 0.3333, 0.0, 0.1751], ["Si", 0.1667, 0.1667, 0.1751], ["Si", 0.3333, 0.5, 0.1751], ["Si", 0.5, 0.8333, 0.1751], ["Si", 0.5, 0.3333, 0.1751], ["Si", 0.6667, 0.6667, 0.1751], ["Si", 0.8333, 0.0, 0.1751], ["Si", 0.6667, 0.1667, 0.1751], ["Si", 0.8333, 0.5, 0.1751], ["Si", 0.0, 0.8333, 0.1751], ["Si", 0.0, 0.3333, 0.1751], ["C", 1.0, 0.5, 0.1896], ["C", 0.1667, 0.8333, 0.1896], ["C", 0.0, 0.0, 0.1896], ["C", 0.1667, 0.3333, 0.1896], ["C", 0.3333, 0.6667, 0.1896], ["C", 0.3333, 0.1667, 0.1896], ["C", 0.5, 0.5, 0.1896], ["C", 0.6667, 0.8333, 0.1896], ["C", 0.5, 1.0, 0.1896], ["C", 0.6667, 0.3333, 0.1896], ["C", 0.8333, 0.6667, 0.1896], ["C", 0.8333, 0.1667, 0.1896], ["Si", 1.0, 0.5, 0.2335], ["Si", 0.1667, 0.8333, 0.2335], ["Si", 0.0, 0.0, 0.2335], ["Si", 0.1667, 0.3333, 0.2335], ["Si", 0.3333, 0.6667, 0.2335], ["Si", 0.3333, 0.1667, 0.2335], ["Si", 0.5, 0.5, 0.2335], ["Si", 0.6667, 0.8333, 0.2335], ["Si", 0.5, 1.0, 0.2335], ["Si", 0.6667, 0.3333, 0.2335], ["Si", 0.8333, 0.6667, 0.2335], ["Si", 0.8333, 0.1667, 0.2335], ["C", 0.1667, 0.6667, 0.2481], ["C", 0.3333, 0.0, 0.2481], ["C", 0.1667, 0.1667, 0.2481], ["C", 0.3333, 0.5, 0.2481], ["C", 0.5, 0.8333, 0.2481], ["C", 0.5, 0.3333, 0.2481], ["C", 0.6667, 0.6667, 0.2481], ["C", 0.8333, 0.0, 0.2481], ["C", 0.6667, 0.1667, 0.2481], ["C", 0.8333, 0.5, 0.2481], ["C", 0.0, 0.8333, 0.2481], ["C", 0.0, 0.3333, 0.2481], ["H", 0.1667, 0.6667, 0.2729], ["H", 0.3333, 0.0, 0.2729], ["H", 0.1667, 0.1667, 0.2729], ["H", 0.3333, 0.5, 0.2729], ["H", 0.5, 0.8333, 0.2729], ["H", 0.5, 0.3333, 0.2729], ["H", 0.6667, 0.6667, 0.2729], ["H", 0.8333, 0.0, 0.2729], ["H", 0.6667, 0.1667, 0.2729], ["H", 0.8333, 0.5, 0.2729], ["H", 0.0, 0.8333, 0.2729], ["H", 0.0, 0.3333, 0.2729], ["Ti", 0.1863, 0.7998, 0.8613], ["O", 0.8274, 0.6863, 0.6726], ["O", 0.3874, 0.8658, 0.8662], ["O", 0.1405, 0.81, 0.6735], ["O", 0.6103, 0.6402, 0.9095], ["Hf", 0.6567, 0.8333, 0.7567], ["O", 0.8604, 0.9822, 0.9057], ["O", 0.8416, 0.6775, 0.9617], ["O", 0.9892, 0.5238, 0.779], ["Ti", 0.166, 0.155, 0.7027], ["O", 0.3059, 0.2968, 0.8481], ["O", 0.2493, 0.7385, 0.8181], ["O", 0.0134, 0.6526, 0.8475], ["O", 0.4054, 0.0748, 0.9067], ["Ti", 0.8638, 0.5103, 0.7491], ["O", 0.6534, 0.8247, 0.964], ["O", 0.1993, 0.7577, 0.7557], ["O", 0.4533, 0.6267, 0.8452], ["O", 0.687, 0.162, 0.7862], ["O", 0.3666, 0.9001, 0.715], ["O", 0.8465, 0.2925, 0.8471], ["O", 0.4133, 0.3287, 0.7866], ["N", 0.6439, 0.3121, 0.6761], ["Ti", 0.9226, 0.8189, 0.7025], ["O", 0.552, 0.3755, 0.9081], ["O", 0.8477, 0.159, 0.9625], ["O", 0.636, 0.9933, 0.8425], ["O", 0.0512, 0.1836, 0.7292], ["Ti", 0.5832, 0.4853, 0.7716], ["Hf", 0.9845, 0.9357, 0.8754], ["Ti", 0.1965, 0.8391, 0.7894], ["Ti", 0.1879, 0.5139, 0.9307], ["O", 0.5141, 0.0296, 0.9612], ["Ti", 0.8584, 0.3286, 0.888], ["O", 0.1497, 0.6302, 0.9063], ["Ti", 0.5148, 0.3151, 0.7047], ["O", 0.4922, 0.4912, 0.9646], ["O", 0.4857, 0.6751, 0.7256], ["Hf", 0.3363, 0.169, 0.8197], ["N", 0.3335, 0.3258, 0.7247], ["Hf", 0.7792, 0.8046, 0.9341], ["O", 0.5432, 0.0205, 0.6712], ["Hf", 0.5046, 0.8384, 0.6966], ["O", 0.4989, 0.1677, 0.8442], ["O", 0.0079, 0.9987, 0.674], ["Hf", 0.8238, 0.1426, 0.8166], ["O", 0.1649, 0.3222, 0.6742], ["Hf", 0.994, 0.1596, 0.9342], ["N", 0.8644, 0.8057, 0.8382], ["Ti", 0.5402, 0.05, 0.7615], ["Ti", 0.1109, 0.4789, 0.8032], ["O", 0.1491, 0.1148, 0.7919], ["N", 0.6407, 0.9982, 0.73], ["O", 0.8467, 0.4831, 0.9047], ["O", 0.5379, 0.1857, 0.7303], ["Hf", 0.1956, 0.2946, 0.7656], ["Ti", 0.9628, 0.9538, 0.807], ["O", 0.6663, 0.3293, 0.9627], ["Ti", 0.3011, 0.4575, 0.8597], ["O", 0.0121, 0.5205, 0.9602], ["O", 0.7567, 0.5177, 0.7868], ["Hf", 0.0055, 0.6723, 0.9284], ["Ti", 0.2411, 0.0243, 0.9284], ["O", 0.2652, 0.4931, 0.7847], ["O", 0.3336, 0.1755, 0.6751], ["O", 0.5989, 0.6528, 0.7816], ["O", 0.0111, 0.2833, 0.7919], ["O", 0.3355, 0.1581, 0.9608], ["N", 0.6821, 0.1746, 0.902], ["Ti", 0.7189, 0.5476, 0.8896], ["O", 0.6619, 0.8365, 0.6721], ["N", 0.3028, 0.4676, 0.9045], ["O", 0.0061, 0.3245, 0.909], ["N", 0.8796, 0.738, 0.9015], ["O", 0.513, 0.8681, 0.7835], ["O", 0.96, 0.6744, 0.7252], ["O", 0.1797, 0.4651, 0.7239], ["O", 0.8167, 0.9695, 0.788], ["Ti", 0.6897, 0.1754, 0.7004], ["O", 0.4831, 0.4818, 0.6747], ["Ti", 0.3496, 0.4998, 0.705], ["O", 0.6515, 0.4698, 0.7331], ["O", 0.7102, 0.5172, 0.8495], ["Ti", 0.5678, 0.1843, 0.9346], ["O", 0.9641, 0.0729, 0.8407], ["O", 0.1416, 0.102, 0.9098], ["O", 0.9751, 0.9843, 0.962], ["O", 0.1549, 0.3286, 0.9609], ["Hf", 0.4625, 0.7989, 0.8279], ["Ti", 0.5398, 0.0667, 0.8698], ["O", 0.005, 0.8051, 0.7915], ["O", 0.1293, 0.9691, 0.7211], ["O", 0.0229, 0.4924, 0.6734], ["Ti", 0.1815, 0.8272, 0.716], ["O", 0.3609, 0.0224, 0.7863], ["O", 0.3425, 0.656, 0.6731], ["O", 0.8544, 0.3493, 0.7256], ["O", 0.1456, 0.4626, 0.8447], ["N", 0.8469, 0.1939, 0.6764], ["O", 0.1402, 0.8622, 0.8985], ["Ti", 0.4623, 0.4685, 0.924], ["O", 0.8086, 0.8291, 0.7295], ["Ti", 0.866, 0.6461, 0.8236], ["Ti", 0.0053, 0.355, 0.7006], ["O", 0.3126, 0.6384, 0.9609], ["O", 0.1818, 0.9576, 0.8421], ["O", 0.1583, 0.8468, 0.9592]]}, "definitions": "The barrier for holes is the channel's valence edge less the insulator's, and that for electrons is the insulator's conduction edge less the channel's. By our own rule, the glass's valence edge passes over one filled level for every 20 anions, which in oxides usually puts it 0.2 to 0.7 eV under the highest, and with nitrogen can put it further. Its conduction edge passes over up to as many empty levels that are spread over fewer than ten atoms.", "run_times": ["r²SCAN and HSE06 on the channel's crystal (8 atoms): 8 s on 16 vCPUs (Intel Xeon).", "melt, quench and vibrations of the glass with PET-MAD, 6 runs (105 atoms): 2,094 to 2,647 s each on 4 vCPUs (AMD EPYC).", "r²SCAN relaxation of the glass in the DFT code, 6 runs (105 atoms): 173 to 1,359 s each on 16 vCPUs (AMD EPYC, Intel Xeon).", "levels of the glass in the DFT code, once with HSE06 and twice with dielectric-dependent PBE0, 6 runs (105 atoms): 289 to 811 s each on 16 vCPUs (AMD EPYC, Intel Xeon).", "melt and quench of the insulator on the channel with PET-MAD, 10 runs (275 atoms): 586 to 1,307 s each on 16 vCPUs (AMD EPYC, Intel Xeon).", "r²SCAN relaxation of the stack in the DFT code, 10 runs (371 atoms): 174 to 463 s each on 16 vCPUs (AMD EPYC, Intel Xeon)."]}